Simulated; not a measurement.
{"formula": "Cu2Sb", "space_group": "P4/nmm", "property": "relaxed structure and ground state", "method": {"name": "PBE+D3", "program": "dft", "in_general": "The crystal is relaxed with density functional theory in a plane-wave PAW code, using PBE+D3, with spin. That is PBE, a GGA functional, with the D3(BJ) correction for dispersion forces. DFT starts from a learned potential's guess (PET-MAD or PET-OMat) where that lies near the starting structure, and from the starting structure too where the guess goes far. A few collinear magnetic orders are tried wherever a moment survives, and the relaxation keeps the starting symmetry unless such an order lowers it. All this is at 0 K, for perfectly ordered crystals, without zero-point energy, spin–orbit coupling or a Hubbard U."}, "structure": {"origin_choice": 2, "cell": {"a": 3.944, "c": 6.067}, "sites": [["Cu", "2a", 0.75, 0.25, 0], ["Cu", "2c", 0.25, 0.25, 0.2665], ["Sb", "2c", 0.25, 0.25, 0.6957]], "relaxed_in": "PBE+D3", "starting_structure": "a measured one from the Crystallography Open Database", "before_relaxation": {"space_group": "P4/nmm", "origin_choice": 2, "cell": {"a": 4.001, "c": 6.104}, "sites": [["Cu", "2a", 0.75, 0.25, 0], ["Cu", "2c", 0.25, 0.25, 0.27], ["Sb", "2c", 0.25, 0.25, 0.7]]}}, "values": {"volume_Å3_per_atom": 15.73, "density_g_per_cm3": 8.76, "formation_energy_eV_per_atom": 0.017, "band_gap_eV": 0.0, "magnetic_order": "none"}, "measured": ["Measured at an unlisted temperature: a = 4.001 Å and c = 6.104 Å (Zeitschrift für Kristallographie 171, 23, 1985; COD 9008317). The relaxed volume is 3.4% smaller. In the measured cell, the relaxed fractional coordinates put every atom within 0.03 Å of its measured place."], "notes_on_the_results": {"notes": ["Relaxed Cu₂Sb: space group P4/nmm, 6 atoms in the primitive cell, 15.73 Å³ per atom, 8.76 g/cm³", "Neighbours: Cu1 has 8 Cu (4 at 2.55 and 4 at 2.79 Å) and 4 Sb at 2.70 Å [cuboctahedron]. Cu2 has 4 Cu at 2.55 Å and 5 Sb (1 at 2.60 and 4 at 2.80 Å). Sb has 9 Cu (1 at 2.60, 4 at 2.70 and 4 at 2.80 Å). The shortest Sb–Sb distance is 3.66 Å.", "Formation energy: 0.017 eV per atom, from fcc Cu (space group Fm-3m) and rhombohedral Sb (space group R-3m).", "Magnetism: no moments. No lower state came from starting with parallel spins.", "Band gap (PBE+D3): none, so it is a metal. The density of states at the Fermi level, averaged over about 0.1 eV, is 0.29 per eV per atom."]}, "run_times": {"this_calculation": ["PBE+D3 single point, 5 runs (6 atoms): from 5 s (96 k-points, spin-polarised) to 7 s (968 k-points) on 4 vCPUs (AMD EPYC), summing to 30 s.", "PBE+D3 relaxation (6 atoms, 384 k-points, 6 steps): 8 s on 4 vCPUs (AMD EPYC).", "PBE+D3 single point with band energies (6 atoms, 490 k-points, bands at 233 k-points): 8 s on 4 vCPUs (AMD EPYC).", "s-dftd3, D3 dispersion energies at several volumes (6 atoms): 1 s on 4 vCPUs (AMD EPYC).", "Together these used 3.1 vCPU-minutes."]}}